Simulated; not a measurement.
{"formula": "Sc3RhAg", "space_group": "Cmcm", "property": "plasma frequency and Fermi velocity", "method": {"name": "r²SCAN", "program": "The DFT code and BoltzTraP2 26.3.1", "known_error": "In our tests on 28 metals, its plasma frequencies missed the measured ones by 13% in the median and were mostly too high, most of all in the magnets Fe and FeSn, at 1.7 and 2.6 times the measured."}, "notes": ["BoltzTraP2 interpolated the bands from 192 irreducible k-points. The sums over the Fermi surface are at 300 K, without spin–orbit coupling. The plasma frequency is Drude's, unscreened. All electrons are taken to have one mean free path λ, which isn't calculated. Correlations that make electrons heavier are left out.", "These are the figures of the magnetic order that is given, and can change much with that order.", "The remaining notes are on the crystal's structure and ground state.", "r²SCAN can give a metal moments that are too large, or that the real one lacks, and can choose the wrong order."], "values": {"plasma_frequency_eV": 3.44, "rms_fermi_velocity_1e5_m_per_s": 3.85, "resistivity_times_mean_free_path_1e-16_ohm_m2": 16.8, "lowest_plasma_frequency_eV": 2.52, "highest_plasma_frequency_eV": 3.84, "resistivity_times_mean_free_path_along_best_axis_1e-16_ohm_m2": 13.8, "resistivity_times_mean_free_path_along_worst_axis_1e-16_ohm_m2": 28.7, "spin_polarisation_of_current_percent": -5}, "structure": {"cell": {"a": 4.733, "b": 17.311, "c": 4.737}, "sites": [["Sc", "4c", 0, 0.064, 0.25], ["Sc", "4c", 0, 0.2499, 0.25], ["Sc", "4c", 0, 0.4362, 0.25], ["Rh", "4c", 0, 0.6577, 0.25], ["Ag", "4c", 0, 0.8444, 0.25]], "relaxed_in": "r²SCAN", "starting_structure": "a calculated one from the Alexandria database"}, "ground_state": {"method": "r²SCAN", "program": "dft", "energy_above_hull_meV_per_atom": 73, "magnetic_order": "ferromagnetic"}, "notes_on_the_results": {"notes": ["The plasma frequency is 3.84 eV along c, 3.80 along a and 2.52 along b, with a root mean square of 3.44.", "The resistivity times λ is 13.8 × 10⁻¹⁶ Ω m² along c, 14.1 along a and 28.7 along b, with a harmonic mean of 16.8.", "The mean plasma frequency is 2.37 eV for the majority spin and 2.50 eV for the minority spin, which add in squares. In these sums the two spins have 0.32 and 0.27 states per eV and atom, with root-mean-square velocities of 3.61 and 4.12 × 10⁵ m/s. With one relaxation time, the current's spin polarisation is 5%, in favour of the minority spin."]}, "run_times": {"this_property": ["r²SCAN single point with band energies, 3 runs (10 atoms, 576 k-points, spin-polarised): from 25 s (bands at 84 k-points) to 42 s (bands at 320 k-points) on 16 vCPUs (AMD EPYC), summing to 98 s.", "BoltzTraP2, band interpolation and Boltzmann transport, 2 runs (10 atoms, 13 bands): 5 s (84 irreducible k-points) and 6 s (192 irreducible k-points) on 4 vCPUs (Intel Xeon).", "Together these used 27 vCPU-minutes."]}}